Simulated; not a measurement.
{"formula": "Rb2TlGe2Cl7", "space_group": "C2/m", "property": "effective masses", "method": {"name": "r²SCAN+rVV10 without spin–orbit coupling or phonons, as the bare bands' conductivity masses, averaged over each edge's carriers at 300 K", "program": "The DFT code and BoltzTraP2 26.3.1", "known_error": "In our tests against HSE06 with spin–orbit coupling, r²SCAN's mean masses were 8% off for the electrons of 12 semiconductors and 13% off for the holes of nine, which were mostly too light."}, "notes": ["A carrier's mass is the harmonic mean over directions.", "The distance to the next band is the least at one k-point, among the states within 0.1 eV of the edge.", "Spin–orbit coupling on its heavy atoms can change the masses markedly.", "Coordinates of k are in the reciprocal axes of the conventional cell.", "The remaining notes are on the crystal's structure and ground state.", "Without spin–orbit coupling, the gap in r²SCAN+rVV10 of a halide of Tl or Pb is typically about 10% too narrow."], "values": {"electron_mass_mₑ": 0.41, "electron_masses_by_direction_mₑ": {"along a": 0.27, "along b": 0.29, "normal to the ab plane": 11}, "electron_density_of_states_mass_mₑ": 0.83, "effective_density_of_conduction_states_at_300_K_per_cm3": 1.9e+19, "conduction_bottom_at": "zone-boundary point k = (1, 0, −0.5)", "distance_to_the_next_conduction_band_eV": 0.0, "hole_mass_mₑ": 0.28, "hole_masses_by_direction_mₑ": {"along a": 0.19, "along b": 0.19, "normal to the ab plane": 26}, "hole_density_of_states_mass_mₑ": 0.56, "effective_density_of_valence_states_at_300_K_per_cm3": 1.1e+19, "valence_top_at": "zone-boundary point k = (0, 1, 0)", "distance_to_the_next_valence_band_eV": 0.45}, "structure": {"cell": {"a": 7.37, "b": 7.37, "c": 13.62, "beta": 104.35}, "sites": [["Rb", "4i", 0.1745, 0, 0.3595], ["Tl", "2a", 0, 0, 0], ["Ge", "4i", 0.3928, 0, 0.8004], ["Cl", "2b", 0, 0.5, 0], ["Cl", "4i", 0.291, 0, 0.6029], ["Cl", "8j", 0.1714, 0.2366, 0.8108]], "relaxed_in": "r²SCAN+rVV10", "starting_structure": "a calculated one from the Alexandria database"}, "ground_state": {"method": "r²SCAN+rVV10", "program": "dft", "energy_above_hull_meV_per_atom": 58, "magnetic_order": "none"}, "run_times": {"this_property": ["r²SCAN+rVV10 single point with band energies, 6 runs (12 atoms, 24 k-points): from 8 s (bands at 44 k-points) to 15 s (bands at 264 k-points) on 16 vCPUs, summing to 69 s.", "BoltzTraP2, band interpolation and Boltzmann transport (12 atoms, 6 bands, 686 irreducible k-points): 23 s on 4 vCPUs (AMD EPYC).", "Together these used 20 vCPU-minutes."]}}